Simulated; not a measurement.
{"formula": "MnCm6Si2S14", "space_group": "P3", "property": "electric field gradients and quadrupole couplings", "method": {"name": "r²SCAN", "program": "dft", "known_error": "In our tests on 74 crystals, none a known magnet or with a U, 83 quadrupole couplings lay typically 10% from the measured ones, but small ones can be far off, and in four salts with nearly degenerate d orbitals Fe's Mössbauer splittings were mostly 1.6 to 3 times too large."}, "notes": ["The gradients are for atoms at rest. Vzz is the tensor's principal value of largest size. A coupling is the size of eQVzz/h, for the isotope's tabulated quadrupole moment Q (Stone, IAEA, INDC(NDS)-0833, 2021). A site's number counts its element's sites in the structure's order.", "Spin–orbit coupling is left out, which can move the gradients at and beside Cm. In our tests it moved some heavy elements' by next to nothing, and Bi's in Bi₂Se₃ by over half.", "The gradients are those of the magnetic state, whose order, uneven filling of the orbitals or slight distortion can give a site a gradient or an asymmetry that the structure's symmetry forbids. Where it makes a site's atoms differ, the largest is given. An NQR line leaves out the hyperfine field of that order, which would split it.", "The remaining notes are on the crystal's structure and ground state.", "Nearly all the compounds of Cm from which the hull is built are copies of like elements' compounds, so a missing competing phase is likelier than usual.", "r²SCAN can choose the wrong magnetic order, or give one to a crystal that really has none."], "caution": "Some of these results are doubtful; see the notes after them.", "values": {"sites": {"Mn": {"Vzz_1e21_V_per_m2": 0.028, "asymmetry": 0.0, "Vzz_axis": "along c", "isotope": "55Mn", "quadrupole_coupling_size_MHz": 0.221, "highest_NQR_line_MHz": 0.066}, "Cm1": {"Vzz_1e21_V_per_m2": null}, "Cm2": {"Vzz_1e21_V_per_m2": null}, "Si1": {"Vzz_1e21_V_per_m2": -1.13, "asymmetry": 0.0}, "Si2": {"Vzz_1e21_V_per_m2": -0.89, "asymmetry": 0.0}, "S1": {"Vzz_1e21_V_per_m2": 9.26, "asymmetry": 0.0, "isotope": "33S", "quadrupole_coupling_size_MHz": 15.5, "highest_NQR_line_MHz": 7.77}, "S2": {"Vzz_1e21_V_per_m2": 8.97, "asymmetry": 0.0, "isotope": "33S", "quadrupole_coupling_size_MHz": 15.1, "highest_NQR_line_MHz": 7.53}, "S3": {"Vzz_1e21_V_per_m2": 2.48, "asymmetry": 0.69, "isotope": "33S", "quadrupole_coupling_size_MHz": 4.16, "highest_NQR_line_MHz": 2.24}, "S4": {"Vzz_1e21_V_per_m2": 9.88, "asymmetry": 0.17, "isotope": "33S", "quadrupole_coupling_size_MHz": 16.6, "highest_NQR_line_MHz": 8.33}, "S5": {"Vzz_1e21_V_per_m2": 3.07, "asymmetry": 0.65, "isotope": "33S", "quadrupole_coupling_size_MHz": 5.16, "highest_NQR_line_MHz": 2.76}, "S6": {"Vzz_1e21_V_per_m2": 9.82, "asymmetry": 0.12, "isotope": "33S", "quadrupole_coupling_size_MHz": 16.5, "highest_NQR_line_MHz": 8.26}}}, "structure": {"cell": {"a": 10.06, "c": 5.696}, "sites": [["Mn", "1a", 0, 0, 0.0067], ["Cm", "3d", 0.1254, 0.3571, 0.2434], ["Cm", "3d", 0.3568, 0.2312, 0.7374], ["Si", "1b", "1/3", "2/3", 0.6573], ["Si", "1c", "2/3", "1/3", 0.1492], ["S", "1b", "1/3", "2/3", 0.0246], ["S", "1c", "2/3", "1/3", 0.5171], ["S", "3d", 0.0882, 0.2472, 0.7707], ["S", "3d", 0.1105, 0.5877, 0.5119], ["S", "3d", 0.247, 0.1612, 0.2513], ["S", "3d", 0.5228, 0.1102, 0.0055]], "relaxed_in": "r²SCAN", "starting_structure": "a guess, made by putting other elements into another crystal's structure, with its cell estimated from like compounds, by learned potentials and a fit to DFT's volumes"}, "ground_state": {"method": "r²SCAN", "program": "dft", "energy_above_hull_meV_per_atom": 0, "magnetic_order": "antiferromagnetic"}, "notes_on_the_results": {"notes": ["In 10²¹ V/m², Vzz comes out as −25.4 (asymmetry 0.83) at Cm1 and −21.3 (asymmetry 0.95) at Cm2. That isn't given as a value, since the f shell may be partly filled, and this calculation can't be relied on for which of its orbitals are filled.", "By Löwdin's projections, Mn's d orbitals hold 5.37 electrons, and dxy + dx²−y² − (dxz + dyz)/2 − dz² is −0.01, with z along the axis of Vzz. These counts move charge from anions to cations, so they compare only between sites with like neighbours, and to about 0.03 electron. A positive imbalance makes Vzz more positive, but uneven p orbitals, which aren't counted, often outweigh it.", "Where the asymmetry is near 1, Vzz's sign and axis say little.", "The remaining notes are on the crystal's structure and ground state.", "Without a U, the gap in r²SCAN of a compound with moments on an open d shell can be several times too narrow."]}, "run_times": {"this_property": ["r²SCAN single point with electric field gradients (46 atoms, 4×4×4 k-mesh, spin-polarised): 2.8 min on 16 vCPUs (Intel Xeon).", "r²SCAN single point (46 atoms, 4×4×4 k-mesh, spin-polarised): 3.6 min on 16 vCPUs (Intel Xeon).", "Together these used 1.7 vCPU-hours."]}}